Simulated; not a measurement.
{"series": "The ions of MoH₅₋ₙClₙ, in the gas", "what_changes": "the number of H ligands that Cl replaces, n", "about": "These values are gathered from the members' own records, and the series may have further members that aren't given here. A pair of members is compared in the methods that have both. The methods disagree on it if two put it in opposite orders, each by more than any stated margin, and it's otherwise too close to tell if one is within that margin. Signs are counted likewise. A percentage is null where the mean size is within the margin. Agreement between methods doesn't show that they're right.", "quantities": [{"quantity": "the vertical ionisation energy, in eV", "methods_and_checks": ["Single points in PySCF, in a triple-zeta basis with diffuse functions (quadruple zeta for CCSD(T)), on ωB97X-D3(BJ) structures, with a shared spin–orbit shift and, unless the value is vertical, zero-point energy. A member may never have been made. The check that follows covers only the members that are marked as within it. On 24 measured vertical ionisation energies of transition metals' compounds (d⁰ and d¹⁰ halides and oxides, metallocenes and two carbonyls), ωB97M-V is off by a mean of 0.22 eV (2.3%), which passes the limit of 5% that was set beforehand, as do its trends."], "members": [{"member": "MoH5", "ωB97M-V": 8.97, "PBE0-D3(BJ)": 9.04, "r²SCAN-D4": 9.07, "B2GP-PLYP-D3(BJ)": 9.0, "CCSD(T)": 8.97}, {"member": "MoH2Cl3", "ωB97M-V": 9.14, "PBE0-D3(BJ)": 9.01, "r²SCAN-D4": 8.78, "B2GP-PLYP-D3(BJ)": 8.81, "CCSD(T)": 8.93}, {"member": "MoHCl4", "ωB97M-V": 9.04, "PBE0-D3(BJ)": 8.83, "r²SCAN-D4": 8.53, "B2GP-PLYP-D3(BJ)": 8.51, "CCSD(T)": 8.73}, {"member": "MoCl5", "note": "ωB97M-V is 0.39 eV from CCSD(T) for this value, so the main value is unsure. CCSD(T) is unsure, since its triples move it by 0.68 eV for this value.", "ωB97M-V": 9.56, "PBE0-D3(BJ)": 9.25, "r²SCAN-D4": 8.87, "B2GP-PLYP-D3(BJ)": 8.86, "CCSD(T)": 9.17}], "agreement": {"margin": 0.05, "all methods": {"on_each_member's_sign": {"agree": 4, "disagree": 0}, "on_each_pair's_order": {"agree": 2, "disagree": 3, "too_close_to_tell": 1}}, "PBE0-D3(BJ) against ωB97M-V": {"on_each_member's_sign": {"agree": 4, "disagree": 0}, "on_each_pair's_order": {"agree": 4, "disagree": 1, "too_close_to_tell": 1}, "mean_difference": -0.145, "mean_absolute_difference_as_percent_of_the_mean_size": 2.0, "mean_absolute_difference_in_changes_between_members_as_percent_of_their_mean_size": 65.2}, "r²SCAN-D4 against ωB97M-V": {"on_each_member's_sign": {"agree": 4, "disagree": 0}, "on_each_pair's_order": {"agree": 3, "disagree": 3}, "mean_difference": -0.365, "mean_absolute_difference_as_percent_of_the_mean_size": 4.5, "mean_absolute_difference_in_changes_between_members_as_percent_of_their_mean_size": 134.8}, "B2GP-PLYP-D3(BJ) against ωB97M-V": {"on_each_member's_sign": {"agree": 4, "disagree": 0}, "on_each_pair's_order": {"agree": 2, "disagree": 3, "too_close_to_tell": 1}, "mean_difference": -0.383, "mean_absolute_difference_as_percent_of_the_mean_size": 4.3, "mean_absolute_difference_in_changes_between_members_as_percent_of_their_mean_size": 127.8}, "CCSD(T) against ωB97M-V": {"on_each_member's_sign": {"agree": 4, "disagree": 0}, "on_each_pair's_order": {"agree": 4, "disagree": 1, "too_close_to_tell": 1}, "mean_difference": -0.228, "mean_absolute_difference_as_percent_of_the_mean_size": 2.5, "mean_absolute_difference_in_changes_between_members_as_percent_of_their_mean_size": 67.9}}}, {"quantity": "the adiabatic ionisation energy, in eV", "methods_and_checks": ["Single points in PySCF, in a triple-zeta basis with diffuse functions (quadruple zeta for CCSD(T)), on ωB97X-D3(BJ) structures, with a shared spin–orbit shift and, unless the value is vertical, zero-point energy. A member may never have been made. Each ion has the lowest form that any start reached. Other isomers weren't searched for, and may lie lower. The check that follows covers only the members that are marked as within it. On 23 measured adiabatic ionisation energies of transition metals' compounds (small oxides, carbonyls, Cp compounds and three monofluorides), ωB97M-V is off by a mean of 0.22 eV (2.9%), which passes the limit of 5% that was set beforehand, as do its trends."], "members": [{"member": "MoH5", "note": "MoH5⁺ has 2 new H–H contacts at a bonding distance (0.86 Å). So this value isn't comparable with an intact ion's.", "ωB97M-V": 7.37, "PBE0-D3(BJ)": 7.45, "r²SCAN-D4": 7.69, "B2GP-PLYP-D3(BJ)": 7.42, "CCSD(T)": 7.52}, {"member": "MoH2Cl3", "note": "MoH2Cl3⁺ has 1 new H–H contact at a bonding distance (0.80 Å). So this value isn't comparable with an intact ion's.", "ωB97M-V": 8.44, "PBE0-D3(BJ)": 8.36, "r²SCAN-D4": 8.33, "B2GP-PLYP-D3(BJ)": 8.35, "CCSD(T)": 8.47}, {"member": "MoHCl4", "note": "MoHCl4⁺ has 1 stretched or broken Mo–H bond (2.94 Å) and 1 new Cl–H contact at a bonding distance (1.29 Å). So this value isn't comparable with an intact ion's.", "ωB97M-V": 8.07, "PBE0-D3(BJ)": 8.14, "r²SCAN-D4": 8.28, "B2GP-PLYP-D3(BJ)": 8.22, "CCSD(T)": 8.23}, {"member": "MoCl5", "ωB97M-V": 9.47, "PBE0-D3(BJ)": 9.17, "r²SCAN-D4": 8.88, "B2GP-PLYP-D3(BJ)": 8.88, "CCSD(T)": 9.16}], "agreement": {"margin": 0.05, "all methods": {"on_each_member's_sign": {"agree": 4, "disagree": 0}, "on_each_pair's_order": {"agree": 5, "disagree": 0, "too_close_to_tell": 1}}, "PBE0-D3(BJ) against ωB97M-V": {"on_each_member's_sign": {"agree": 4, "disagree": 0}, "on_each_pair's_order": {"agree": 6, "disagree": 0}, "mean_difference": -0.0575, "mean_absolute_difference_as_percent_of_the_mean_size": 1.6, "mean_absolute_difference_in_changes_between_members_as_percent_of_their_mean_size": 19.3}, "r²SCAN-D4 against ωB97M-V": {"on_each_member's_sign": {"agree": 4, "disagree": 0}, "on_each_pair's_order": {"agree": 5, "disagree": 0, "too_close_to_tell": 1}, "mean_difference": -0.0425, "mean_absolute_difference_as_percent_of_the_mean_size": 3.7, "mean_absolute_difference_in_changes_between_members_as_percent_of_their_mean_size": 45.7}, "B2GP-PLYP-D3(BJ) against ωB97M-V": {"on_each_member's_sign": {"agree": 4, "disagree": 0}, "on_each_pair's_order": {"agree": 6, "disagree": 0}, "mean_difference": -0.12, "mean_absolute_difference_as_percent_of_the_mean_size": 2.6, "mean_absolute_difference_in_changes_between_members_as_percent_of_their_mean_size": 35.4}, "CCSD(T) against ωB97M-V": {"on_each_member's_sign": {"agree": 4, "disagree": 0}, "on_each_pair's_order": {"agree": 6, "disagree": 0}, "mean_difference": 0.0075, "mean_absolute_difference_as_percent_of_the_mean_size": 1.9, "mean_absolute_difference_in_changes_between_members_as_percent_of_their_mean_size": 22.9}}}, {"quantity": "the adiabatic electron affinity, in eV", "methods_and_checks": ["Single points in PySCF, in a triple-zeta basis with diffuse functions (quadruple zeta for CCSD(T)), on ωB97X-D3(BJ) structures, with a shared spin–orbit shift and, unless the value is vertical, zero-point energy. A member may never have been made. Each ion has the lowest form that any start reached. Other isomers weren't searched for, and may lie lower. The check that follows covers only the members that are marked as within it. On 36 measured adiabatic electron affinities of transition metals' compounds (mostly oxides and carbonyls, with only two halides), ωB97M-V is off by a mean of 0.20 eV (9.8%), which passes the limit of 12% that was set beforehand, as do its trends."], "members": [{"member": "MoH5", "ωB97M-V": 1.6, "PBE0-D3(BJ)": 1.49, "r²SCAN-D4": 1.48, "B2GP-PLYP-D3(BJ)": 1.46, "CCSD(T)": 1.56}, {"member": "MoH2Cl3", "ωB97M-V": 2.7, "PBE0-D3(BJ)": 2.56, "r²SCAN-D4": 2.51, "B2GP-PLYP-D3(BJ)": 2.54, "CCSD(T)": 2.65}, {"member": "MoHCl4", "ωB97M-V": 3.69, "PBE0-D3(BJ)": 3.44, "r²SCAN-D4": 3.29, "B2GP-PLYP-D3(BJ)": 3.39, "CCSD(T)": 3.55}, {"member": "MoCl5", "ωB97M-V": 4.39, "PBE0-D3(BJ)": 4.1, "r²SCAN-D4": 3.89, "B2GP-PLYP-D3(BJ)": 3.98, "CCSD(T)": 4.2}], "agreement": {"margin": 0.05, "all methods": {"on_each_member's_sign": {"agree": 4, "disagree": 0}, "on_each_pair's_order": {"agree": 6, "disagree": 0}}, "PBE0-D3(BJ) against ωB97M-V": {"on_each_member's_sign": {"agree": 4, "disagree": 0}, "on_each_pair's_order": {"agree": 6, "disagree": 0}, "mean_difference": -0.198, "mean_absolute_difference_as_percent_of_the_mean_size": 6.4, "mean_absolute_difference_in_changes_between_members_as_percent_of_their_mean_size": 6.9}, "r²SCAN-D4 against ωB97M-V": {"on_each_member's_sign": {"agree": 4, "disagree": 0}, "on_each_pair's_order": {"agree": 6, "disagree": 0}, "mean_difference": -0.302, "mean_absolute_difference_as_percent_of_the_mean_size": 9.8, "mean_absolute_difference_in_changes_between_members_as_percent_of_their_mean_size": 14.4}, "B2GP-PLYP-D3(BJ) against ωB97M-V": {"on_each_member's_sign": {"agree": 4, "disagree": 0}, "on_each_pair's_order": {"agree": 6, "disagree": 0}, "mean_difference": -0.252, "mean_absolute_difference_as_percent_of_the_mean_size": 8.2, "mean_absolute_difference_in_changes_between_members_as_percent_of_their_mean_size": 10.1}, "CCSD(T) against ωB97M-V": {"on_each_member's_sign": {"agree": 4, "disagree": 0}, "on_each_pair's_order": {"agree": 6, "disagree": 0}, "mean_difference": -0.105, "mean_absolute_difference_as_percent_of_the_mean_size": 3.4, "mean_absolute_difference_in_changes_between_members_as_percent_of_their_mean_size": 5.8}}}, {"quantity": "the peak of the total cross section for ionisation by electrons, in Å²", "methods_and_checks": ["The binary-encounter-Bethe (BEB) model, on PySCF's Hartree–Fock orbitals with its threshold moved to DFT's ionisation energy, or on G₀W₀'s levels from ωB97X-D3(BJ). Both have core potentials beyond Ne. On 1 measured peak cross section of a transition metal's compound, BEB on Hartree–Fock's levels is off by 0.30 Å² (2.0%), but that is too few to judge."], "members": [{"member": "MoH5", "BEB on Hartree–Fock's levels": 7.52, "BEB on G₀W₀'s levels": 8.38}, {"member": "MoH2Cl3", "BEB on Hartree–Fock's levels": 14.0, "BEB on G₀W₀'s levels": 16.2}, {"member": "MoHCl4", "BEB on Hartree–Fock's levels": 16.1, "BEB on G₀W₀'s levels": 18.9}, {"member": "MoCl5", "BEB on Hartree–Fock's levels": 18.4, "BEB on G₀W₀'s levels": 21.9}], "agreement": {"BEB on G₀W₀'s levels against BEB on Hartree–Fock's levels": {"on_each_member's_sign": {"agree": 4, "disagree": 0}, "on_each_pair's_order": {"agree": 6, "disagree": 0}, "mean_difference": 2.34, "mean_absolute_difference_as_percent_of_the_mean_size": 16.7, "mean_absolute_difference_in_changes_between_members_as_percent_of_their_mean_size": 24.5}}}, {"quantity": "the mean static electronic polarisability, in Å³", "methods_and_checks": ["ωB97M-V without its VV10 term, in PySCF, with all electrons in x2c-TZVPPall and diffuse functions. The polarisability is the electronic part alone, from the dipole in small static fields. The check that follows covers only the members that are marked as within it. On 16 measured polarisabilities (of hydrides, halides, three metallocenes and OsO4), ωB97M-V is off by a mean of 0.31 Å³ (3.6%), which passes the limit of 6% that was set beforehand, as do its trends."], "members": [{"member": "MoH5", "ωB97M-V": 7.39}, {"member": "MoH2Cl3", "ωB97M-V": 13.1}, {"member": "MoHCl4", "ωB97M-V": 16.2}, {"member": "MoCl5", "ωB97M-V": 18.4}]}]}